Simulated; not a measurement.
{"formula": "CeRu4P12", "space_group": "Im-3", "property": "surface energy and band edges", "of": {"face": "(2 1 1)", "terminations": ["half a plane of P, with P at 0.24 Å and CeRu2 at 0.47 Å beneath it as cut", "half a plane of P, with P at 0.23 Å, P at 0.70 Å, P at 0.95 Å and Ru2P2 at 1.18 Å beneath it as cut"]}, "method": {"name": "r²SCAN on a slab", "program": "dft", "known_error": "Magnets with a gap are untested, and on ten faces of other crystals ionisation energies were on average 0.8 eV too low in r²SCAN and 0.4 eV off in HSE06, and up to 1.7 and 1.1 too low."}, "notes": ["The slab was started in the crystal's magnetic order, and no other was tried at the face.", "Its f electrons can settle in other orbitals than the crystal's, which isn't checked directly. In our tests that moved a metal's surface energy by about 0.1 J/m², and made an oxide's far too high.", "The band edges given are the crystal's own.", "Broken P–P bonds may be left dangling, and a face that rebonds can have a far lower energy and other band edges.", "The surface stress is rough: in our test on one face of a metal, it went from 0.8 to 1.9 N/m with the mesh and the thickness.", "The moments are sizes, for each element's outermost atoms, however deep those lie. Each is within a sphere whose radius is about 0.4 of its atom's shortest bond, so a change in that bond at the face changes the value by that alone.", "The cut leaves half of one plane on each side, and a face that ends in a whole plane can have very different values.", "The slab's two sides differ, so its energy and stress are their means, and any pair of numbers is in the order of the terminations.", "The slab's atoms weren't shaken in DFT, so any distortion that orders the orbitals at the face may have been missed. In our tests with a U on six faces whose ions have a choice of orbitals, shaking lowered two surface energies, by 12 and 23%.", "The slab is bare and stoichiometric. A learned potential (PET-OMat) chose its cut and starting positions, from which r²SCAN relaxed it, with its middle held. A reconstruction may have been missed.", "The remaining notes are on the crystal's structure and ground state.", "r²SCAN leaves the 4f electron of trivalent Ce at the Fermi level, which can make an insulator a metal. A partly filled 4f shell has several states in r²SCAN, and a calculation can end in one that is up to 0.1 eV per atom above the lowest.", "In our tests on intermetallic compounds and pnictides of trivalent Ce, HSE06 narrowed the gap in over a third, and widened it in most others. So the gap in r²SCAN can be too wide as well as too narrow.", "r²SCAN can choose the wrong magnetic order, or give one to a crystal that really has none."], "caution": "Some of these results are doubtful; see the notes after them.", "values": {"mean_surface_energy_J_per_m2": 1.81, "ionisation_energy_eV": [4.42, 5.2], "electron_affinity_eV": [4.01, 4.79], "work_function_eV": [4.18, 4.96], "mean_tensile_surface_stress_averaged_over_directions_N_per_m": 0.1, "outer_atoms_move_out_from_slab_middle_A": [{"P": -0.07}, {"P": -0.09}], "moment_within_spheres_of_topmost_atoms_μB": [{"Ce": 0.91}, {"Ce": {"least": 0.39, "greatest": 0.81}}], "their_moment_within_spheres_in_the_crystal_μB": [{"Ce": 0.69}, {"Ce": 0.69}]}, "structure": {"cell": {"a": 8.065}, "sites": [["Ce", "2a", 0, 0, 0], ["Ru", "8c", 0.25, 0.25, 0.25], ["P", "24g", 0, 0.1436, 0.3567]], "relaxed_in": "r²SCAN", "starting_structure": "a calculated one from the Materials Project", "slab": {"atoms": 204, "thickness_A": 19.8, "surface_cell": {"a": 11.41, "b": 13.97, "gamma": 90.0}}}, "ground_state": {"method": "r²SCAN", "program": "dft", "energy_above_hull_meV_per_atom": 0, "magnetic_order": "antiferromagnetic", "kind_of_order_is_decided_in_this_method": false}, "notes_on_the_results": {"notes": ["Those differ slightly, which adds to the error of any difference between the runs, and can by itself fail a check.", "The slab has no gap. That may be because its faces have states of their own or charge passes between them, but also because its d or f electrons have filled other orbitals than in the crystal, so all its values are doubtful.", "A calculation of the band edges in HSE06 failed.", "The final run, on a finer mesh than the relaxation's, leaves forces of up to 0.16 eV/Å, so the moves are rough.", "The cut breaks 10.0 Ru–P (2.35 Å), 6.9 Ce–P (3.10 Å) and 5.0 P–P (2.31 to 2.32 Å) bonds per nm², besides 5.0 Ce–Ru (3.49 Å) contacts, for the two new faces together.", "Another cut of this face gives 1.78 J/m², as the mean of its two sides.", "The remaining notes are on the crystal's structure and ground state.", "The magnetic order is undecided, since the states that were compared may fill their orbitals differently."]}, "run_times": {"this_property": ["The learned potential PET-OMat, first guess at the structure, which DFT may not use (34 atoms): 12 s on 4 vCPUs (Intel Xeon).", "The learned potential PET-OMat, screening and relaxations of candidate slabs, 5 runs: from 9 s (at most 96 atoms) to 3.7 min (at most 200 atoms, 5 faces) on 16 vCPUs (AMD EPYC), summing to 8.7 min.", "r²SCAN single point, 9 runs (spin-polarised): from 28 s (34 atoms, 80 k-points) to 6.8 min (102 atoms, 49 k-points, cell with vacuum) on 16 vCPUs (AMD EPYC), summing to 32 min.", "r²SCAN single point (34 atoms, 420 k-points, spin-polarised): 7.2 min on 4 vCPUs (AMD EPYC 9R45).", "r²SCAN single point, 8 runs (spin-polarised, cell with vacuum): from 13 min (204 atoms, 9 k-points) to 60 min (204 atoms, 20 k-points) on 32 vCPUs, summing to 4.0 h.", "r²SCAN single point, 4 runs (spin-polarised): from 2.7 min (34 atoms, 441 k-points) to 55 min (68 atoms, 6 k-points, cell with vacuum) on 16 vCPUs, summing to 1.9 h.", "r²SCAN single point, 2 runs (68 atoms, spin-polarised, cell with vacuum): 3.7 min (49 k-points) and 4.9 min (35 k-points) on one H100 GPU.", "r²SCAN single point, 7 runs (spin-polarised, cell with vacuum): from 16 min (68 atoms, 6 k-points) to 8.5 h (102 atoms, 35 k-points) on 32 vCPUs, summing to 23 h.", "r²SCAN relaxation in a fixed cell, 2 runs (spin-polarised, cell with vacuum): 11 min (68 atoms, 9 k-points, 5 steps) and 81 min (102 atoms, 25 k-points, 4 steps) on 16 vCPUs (AMD EPYC).", "r²SCAN relaxation in a fixed cell, 3 runs (68 atoms, spin-polarised, cell with vacuum): from 91 s (25 k-points, 4 steps) to 7.5 min (20 k-points, 4 steps) on one H100 GPU, summing to 15 min.", "r²SCAN relaxation in a fixed cell, 4 runs (spin-polarised, cell with vacuum): from 72 min (68 atoms, 6 k-points, 7 steps) to 6.1 h (102 atoms, 20 k-points, 6 steps) on 32 vCPUs, summing to 17 h.", "HSE06 single point with band energies, 2 runs (34 atoms, 3×3×3 k-mesh, bands at 3 k-points, spin-polarised): 5.6 to 7.3 min each on 32 vCPUs (AMD EPYC).", "PBEsol+U single point, 2 runs (34 atoms, 2×2×2 k-mesh, spin-polarised): 33 to 52 s each on 4 vCPUs (AMD EPYC).", "PBEsol+U search for the lowest filling of the orbitals (34 atoms, 2×2×2 k-mesh, spin-polarised, light settings): 61 s on 4 vCPUs (AMD EPYC).", "r²SCAN single point with band energies (34 atoms, 3×3×3 k-mesh, bands at 1 k-point, spin-polarised): 26 s on 4 vCPUs (AMD EPYC).", "r²SCAN single point with band energies (34 atoms, 54 k-points, bands at 1 k-point, spin-polarised): 11 s on 16 vCPUs (AMD EPYC).", "HSE06 single point, with its SCF unconverged, 7 runs (spin-polarised, cell with vacuum): from 9.3 min (68 atoms, 6 k-points) to 4.6 h (136 atoms, 4 k-points) on 32 vCPUs, summing to 14 h.", "HSE06 single point (68 atoms, 9 k-points, spin-polarised, cell with vacuum): 6.1 h on 32 vCPUs (AMD EPYC).", "r²SCAN single point, with its SCF unconverged, 3 runs (102 atoms, 35 k-points, spin-polarised, cell with vacuum): 74 to 86 min each on 32 vCPUs, summing to 4.0 h.", "r²SCAN single point, with its SCF unconverged, 5 runs (spin-polarised, cell with vacuum): from 13 min (68 atoms, 6 k-points) to 65 min (68 atoms, 35 k-points) on 16 vCPUs (AMD EPYC), summing to 2.8 h.", "r²SCAN relaxation in a fixed cell, with its SCF unconverged, 6 runs (spin-polarised, cell with vacuum): from 15 min (68 atoms, 6 k-points) to 2.5 h (102 atoms, 20 k-points) on 16 vCPUs (AMD EPYC), summing to 7.5 h.", "HSE06 single point, unfinished, 2 runs (68 atoms, 6 k-points, spin-polarised, cell with vacuum): 9.4 to 13 h each on 32 vCPUs.", "r²SCAN relaxation in a fixed cell, 2 runs (136 atoms, 4 k-points, spin-polarised, cell with vacuum): 11 min (8 steps) and 14 min (9 steps) on 16 vCPUs (AMD EPYC).", "r²SCAN relaxation in a fixed cell, 4 runs (12 k-points, spin-polarised, cell with vacuum): from 10 min (136 atoms, 5 steps) to 46 min (204 atoms, 7 steps) on 32 vCPUs, summing to 1.9 h.", "Together these used 3214 vCPU-hours and 24 min of an H100.", "These runs were for 5 cuts of its faces together."]}}